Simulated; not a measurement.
{"formula": "Rb2Pu3TiO12", "space_group": "R-3m", "property": "magnetic ground state among collinear orders", "method": {"name": "r²SCAN", "program": "dft", "known_error": "On compounds of Ce, Yb and the actinides in our tests, it told rightly whether a magnet has a net moment or is an antiferromagnet in 29 of 41, and gave moments to 30 of 43 that have no magnetic order."}, "notes": ["The moments are spins alone, and a site's is that within a sphere whose radius is about 0.4 of its atom's shortest bond.", "A label such as O1 counts that element's sites, in the structure's order.", "The values with spin–orbit coupling rest on a further run, with no atom moved and the spins started along c. All the others leave it out. A small change in an actinide's spin doesn't show that the coupling matters little.", "A partly filled 5f shell has several states in r²SCAN, and a calculation can end in one that is up to 0.1 eV per atom above the lowest, with another gap and another ranking of the magnetic orders.", "The moments on plutonium are the spins alone, without the orbital moment, which opposes the spin and is usually as large or larger. The real moments on plutonium, and their order, may be quite different, or they may vanish.", "r²SCAN puts the filled 5f levels of plutonium too high and the empty ones too low, so the real gap may be much wider than r²SCAN's, as it was by 1.5 to 2 eV in our tests of three dioxides.", "The ground state's band edges weren't searched for again with spin–orbit coupling, so its gap with that may be too wide. The ground state's two gaps alone don't show whether spin–orbit coupling has inverted the bands.", "With spin–orbit coupling a gap in r²SCAN is usually too narrow, unless the bands are inverted, so it needn't be nearer the real one than the gap without."], "caution": "Some of these results are doubtful; see the notes after them.", "structure": {"cell": {"a": 7.74, "c": 17.66}, "sites": [["Rb", "6c", 0, 0, 0.3662], ["Pu", "9d", 0.5, 0, 0.5], ["Ti", "3a", 0, 0, 0], ["O", "18h", 0.1204, 0.8796, 0.9387], ["O", "18h", 0.1283, 0.8717, 0.1982]], "relaxed_in": "r²SCAN", "starting_structure": "a calculated one from the Alexandria database"}, "values": {"magnetic_order": "antiferromagnetic", "kind_of_order_is_decided_in_this_method": false, "net_moment_μB_per_formula_unit": 0.0, "site_moments_μB": {"Pu": [2.06, -2.06], "O1": [0.1, -0.1], "O2": [0.13, -0.13]}, "with_spin_orbit": {"sizes_of_spin_moments_μB": {"Pu": 1.93}}, "without_it_on_the_same_k_points": {"sizes_of_spin_moments_μB": {"Pu": 2.06}}, "list_of_orders": [{"order": "the ground state's order (spins opposed in none of the Pu–Pu pairs at 3.87 Å and all at 6.30 Å)", "energy_meV_per_magnetic_atom": -0.8}, {"order": "parallel spins", "energy_meV_per_magnetic_atom": 0}, {"order": "spins opposed in 1/3 of the Pu–Pu pairs at 3.87 Å and 2/3 at 6.30 Å", "energy_meV_per_magnetic_atom": 17.8}, {"order": "spins opposed in 1/3 of the Pu–Pu pairs at 3.87 Å and 1/6 at 6.30 Å", "energy_meV_per_magnetic_atom": 18.1}]}, "ground_state": {"method": "r²SCAN", "program": "dft", "energy_above_hull_meV_per_atom": 114}, "notes_on_the_results": {"notes": ["By their coarse meshes of k-points, the list's energies can be several meV off.", "The magnetic order is undecided, since the lowest states are too close to rank with confidence. One of them has a net moment of 6.0 μB per formula unit, and the values are for another. Spins are parallel out to 3.87 Å, and opposed in all of the Pu–Pu pairs at 6.30 Å and in none at 6.70 Å. The spins form alternating (001) layers, 5.9 Å apart.", "This is the lowest state found from nine collinear starts. The list's distances and energies, per Pu, are from rougher runs with fewer k-points, on the structure relaxed from parallel spins. With the full k-points, and relaxed only where that promised a gain, this state lies 0.8 meV per Pu below parallel spins. Relaxing this order promised next to no gain, so its structure is the one to which the parallel start relaxed. The gap depends on the order: in r²SCAN and on the same k-points, another state, with a net moment of 6.0 μB per formula unit, has a gap that is 0.09 eV narrower. The list leaves out further states, from +27 up."]}}